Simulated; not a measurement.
{"formula": "TlMnCl3", "space_group": "Pm-3m", "property": "the elastic constants, and the bulk, shear and Young's moduli, in HSE06", "method": {"name": "small strains in HSE06, starting from the crystal as relaxed in HSE06", "program": "dft", "run_in": "HSE06", "as_run": ["The DFT code strained the relaxed crystal in HSE06. Its stresses aren't corrected for its coarse k-mesh, since r²SCAN may not hold this insulator's state."], "in_general": "The crystal is relaxed in HSE06, with D3 dispersion if its ground state is in HSE06+D3 or has layers, chains or molecules, and strained slightly along each independent direction, in its magnetic order. Each cell's atoms are relaxed on a coarse k-mesh, and r²SCAN's change of stress on a fine one corrects for that, except in magnetic, correlated or nearly gapless insulators. The moduli are Hill's means at 0 K. The DFT code relaxes the crystal and each strained cell's atoms, and gives the stresses. Our own scripts combine them and fit the constants."}, "notes": ["The DFT code strained the relaxed crystal in HSE06. Its stresses aren't corrected for its coarse k-mesh, since r²SCAN may not hold this insulator's state."], "structure": {"cell": {"a": 5.052}, "sites": [["Tl", "1a", 0, 0, 0], ["Mn", "1b", 0.5, 0.5, 0.5], ["Cl", "3c", 0, 0.5, 0.5]], "relaxed_in": "HSE06", "starting_structure": "a calculated one from the Materials Project"}, "values": {"bulk_modulus_in_HSE06_in_GPa": 35, "shear_modulus_in_HSE06_in_GPa": 17, "Young's_modulus_in_HSE06_in_GPa": 44}, "notes_on_the_results": {"notes": ["Elastic constants in GPa (atoms relaxed under strains of about 1%): C₁₁ = 60.6, C₁₂ = 22.6, C₄₄ = 16.2.", "A polycrystal, by Hill's mean: bulk modulus 35.3 GPa, shear modulus 17.2 GPa, Young's modulus 44.5 GPa, Poisson's ratio 0.29."]}, "run_times": {"this_calculation": ["HSE06 relaxation in a fixed cell for the elastic constants, 3 runs (10 atoms, 16 k-points, spin-polarised, 1 step): 10 to 13 s each on 16 vCPUs (AMD EPYC), summing to 36 s."]}}